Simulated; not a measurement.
{"formula": "VMoIrSi", "space_group": "F-43m", "property": "plasma frequency and Fermi velocity", "method": {"name": "r²SCAN", "program": "The DFT code and BoltzTraP2 26.3.1", "known_error": "In our tests on 28 metals, its plasma frequencies missed the measured ones by 13% in the median and were mostly too high, most of all in the magnets Fe and FeSn, at 1.7 and 2.6 times the measured."}, "notes": ["BoltzTraP2 interpolated the bands from 816 irreducible k-points. The sums over the Fermi surface are at 300 K, without spin–orbit coupling. The plasma frequency is Drude's, unscreened. All electrons are taken to have one mean free path λ, which isn't calculated. Correlations that make electrons heavier are left out."], "values": {"plasma_frequency_eV": 2.72, "rms_fermi_velocity_1e5_m_per_s": 4.0, "resistivity_times_mean_free_path_1e-16_ohm_m2": 28.5}, "structure": {"cell": {"a": 5.999}, "sites": [["V", "4a", 0, 0, 0], ["Mo", "4c", 0.25, 0.25, 0.25], ["Ir", "4d", 0.75, 0.75, 0.75], ["Si", "4b", 0.5, 0.5, 0.5]], "relaxed_in": "r²SCAN", "starting_structure": "a calculated one from the Alexandria database"}, "ground_state": {"method": "r²SCAN", "program": "dft", "energy_above_hull_meV_per_atom": 96, "magnetic_order": "none"}, "notes_on_the_results": {"notes": ["On their own k-mesh, these sums have 0.24 states per eV and atom at the Fermi level."]}, "run_times": {"this_property": ["r²SCAN single point with band energies, 7 runs (4 atoms, 9×9×9 k-mesh): from 8 s (bands at 56 k-points) to 24 s (bands at 816 k-points) on 4 vCPUs (Intel Xeon), summing to 1.9 min.", "BoltzTraP2, band interpolation and Boltzmann transport, 4 runs (4 atoms): from 4 s (4 bands, 328 irreducible k-points) to 13 s (5 bands, 816 irreducible k-points) on 4 vCPUs (AMD EPYC), summing to 28 s.", "Together these used 9.3 vCPU-minutes."]}}